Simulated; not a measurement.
{"formula": "Sr2ZnGe2OS6", "space_group": "P-42_1m", "property": "Raman spectrum", "method": {"name": "harmonic modes at Γ, from force constants, Born charges and Raman tensors by perturbation theory in r²SCAN, with Placzek's formula for a powder's areas at 532 nm and 300 K, off resonance", "program": "The DFT code, with our own scripts for the modes, their symmetries and their areas", "known_error": "In our tests on 40 insulators, half of 110 measured Raman lines were met within 1.4%, and nine in ten within 7%; the line of largest area was the one that is measured strongest in 8 of 10 crystals (whose spectra we took from memory), and no efficiency was set against a measured one."}, "notes": ["Strongest means of largest area. Widths aren't calculated, and a narrow line may stand taller.", "Only a few kinds of bond are examined in naming a mode's motion, so it may also stretch others.", "The remaining notes are on the crystal's structure and ground state.", "The gap in r²SCAN is typically 20 to 30% too narrow, by our tests."], "caution": "Some of these results are doubtful; see the notes after them.", "values": {"lines_allowed_by_symmetry": 45, "strongest_line_cm-1": 391, "strongest_line_percent_of_area": 43, "strongest_line_efficiency_1e-9_per_cm_per_sr": 740, "total_efficiency_1e-9_per_cm_per_sr": 1700, "lines": [{"frequency_cm-1": 61, "symmetry": "E", "area_percent_of_strongest": 5, "kinetic_energy_and_motion": "Ge 28%, Sr 25%, S 24%"}, {"frequency_cm-1": 63, "symmetry": "B1", "area_percent_of_strongest": "<1", "kinetic_energy_and_motion": "Sr 59%, S 34%"}, {"frequency_cm-1": 76, "symmetry": "A1", "area_percent_of_strongest": 1, "kinetic_energy_and_motion": "Sr 73%"}, {"frequency_cm-1": 80, "symmetry": "E", "area_percent_of_strongest": "<1", "kinetic_energy_and_motion": "Sr 46%, Zn 24%, S 21%"}, {"frequency_cm-1": 84, "symmetry": "E", "area_percent_of_strongest": 7, "kinetic_energy_and_motion": "Sr 66%"}, {"frequency_cm-1": 96, "symmetry": "B1", "area_percent_of_strongest": 2, "kinetic_energy_and_motion": "Zn 64%, S 31%"}, {"frequency_cm-1": 96, "symmetry": "A1", "area_percent_of_strongest": 9, "kinetic_energy_and_motion": "Sr 66%, S 22%"}, {"frequency_cm-1": 104, "symmetry": "A1", "area_percent_of_strongest": 2, "kinetic_energy_and_motion": "Ge 33%, Sr 33%, S 27%"}, {"frequency_cm-1": 108, "symmetry": "E", "area_percent_of_strongest": "<1", "kinetic_energy_and_motion": "Ge 42%, S 33%, Sr 21%"}, {"frequency_cm-1": 109, "symmetry": "B2", "area_percent_of_strongest": "<1", "kinetic_energy_and_motion": "Zn 43%, Sr 29%"}, {"frequency_cm-1": 119, "symmetry": "E", "area_percent_of_strongest": 5, "kinetic_energy_and_motion": "Zn 39%, S 28%, Sr 16%"}, {"frequency_cm-1": 129, "symmetry": "B1", "area_percent_of_strongest": "<1", "kinetic_energy_and_motion": "S 58%, Sr 21%, Ge 21%"}, {"frequency_cm-1": 130, "symmetry": "B2", "area_percent_of_strongest": "<1", "kinetic_energy_and_motion": "Sr 64%, S 16%, Ge 16%"}, {"frequency_cm-1": 135, "symmetry": "E", "area_percent_of_strongest": "<1", "kinetic_energy_and_motion": "Sr 43%, Ge 19%, S 18%"}, {"frequency_cm-1": 144, "symmetry": "B2", "area_percent_of_strongest": "<1", "kinetic_energy_and_motion": "Sr 72%, Zn 17%"}, {"frequency_cm-1": 144, "symmetry": "E", "area_percent_of_strongest": 1, "kinetic_energy_and_motion": "S 50%, Ge 19%"}, {"frequency_cm-1": 157, "symmetry": "E", "area_percent_of_strongest": 18, "kinetic_energy_and_motion": "S 59%, Zn 20%"}, {"frequency_cm-1": 162, "symmetry": "B1", "area_percent_of_strongest": "<1", "kinetic_energy_and_motion": "S 68%, Ge 22%"}, {"frequency_cm-1": 165, "symmetry": "E", "area_percent_of_strongest": 14, "kinetic_energy_and_motion": "S 62%"}, {"frequency_cm-1": 180, "symmetry": "E", "area_percent_of_strongest": "<1", "kinetic_energy_and_motion": "S 78%"}, {"frequency_cm-1": 182, "symmetry": "A1", "area_percent_of_strongest": 5, "kinetic_energy_and_motion": "S 57%, Sr 22%, Ge 17%"}, {"frequency_cm-1": 183, "symmetry": "B2", "area_percent_of_strongest": "<1", "kinetic_energy_and_motion": "S 63%, Ge 27%"}, {"frequency_cm-1": 191, "symmetry": "A1", "area_percent_of_strongest": 4, "kinetic_energy_and_motion": "S 83%"}, {"frequency_cm-1": 197, "symmetry": "B2", "area_percent_of_strongest": "<1", "kinetic_energy_and_motion": "S 84%"}, {"frequency_cm-1": 200, "symmetry": "B1", "area_percent_of_strongest": 3, "kinetic_energy_and_motion": "S 73%"}, {"frequency_cm-1": 219, "symmetry": "E", "area_percent_of_strongest": "<1", "kinetic_energy_and_motion": "S 65%, Ge 17%"}, {"frequency_cm-1": 257, "symmetry": "A1", "area_percent_of_strongest": 3, "kinetic_energy_and_motion": "S 54%, Ge 39%"}, {"frequency_cm-1": 264, "symmetry": "B2", "area_percent_of_strongest": "<1", "kinetic_energy_and_motion": "S 64%, Ge 28%"}, {"frequency_cm-1": 268, "symmetry": "E", "area_percent_of_strongest": "<1", "kinetic_energy_and_motion": "S 59%, O 33%"}, {"frequency_cm-1": 292, "symmetry": "E", "area_percent_of_strongest": "<1", "kinetic_energy_and_motion": "S 51%, O 31%"}, {"frequency_cm-1": 292, "symmetry": "B1", "area_percent_of_strongest": 1, "kinetic_energy_and_motion": "S 63%, Zn 33%"}, {"frequency_cm-1": 301, "symmetry": "A1", "area_percent_of_strongest": 20, "kinetic_energy_and_motion": "S 84%"}, {"frequency_cm-1": 304, "symmetry": "E", "area_percent_of_strongest": "<1", "kinetic_energy_and_motion": "S 80%"}, {"frequency_cm-1": 317, "symmetry": "B2", "area_percent_of_strongest": "<1", "kinetic_energy_and_motion": "S 58%, Zn 25%, Ge 16%"}, {"frequency_cm-1": 367, "symmetry": "E", "area_percent_of_strongest": "<1", "kinetic_energy_and_motion": "S 91%; stretches Ge–S"}, {"frequency_cm-1": 379, "symmetry": "E", "area_percent_of_strongest": 2, "kinetic_energy_and_motion": "S 67%, Ge 33%; stretches Ge–S"}, {"frequency_cm-1": 391, "symmetry": "A1", "area_percent_of_strongest": 100, "kinetic_energy_and_motion": "S 76%, O 22%; stretches Ge–S"}, {"frequency_cm-1": 393, "symmetry": "B2", "area_percent_of_strongest": 2, "kinetic_energy_and_motion": "S 73%, O 25%; stretches Ge–S"}, {"frequency_cm-1": 395, "symmetry": "B1", "area_percent_of_strongest": 5, "kinetic_energy_and_motion": "S 74%, Ge 26%; stretches Ge–S"}, {"frequency_cm-1": 421, "symmetry": "B2", "area_percent_of_strongest": 5, "kinetic_energy_and_motion": "S 40%, O 38%, Ge 21%"}, {"frequency_cm-1": 422, "symmetry": "A1", "area_percent_of_strongest": 5, "kinetic_energy_and_motion": "O 44%, S 34%, Ge 21%; stretches Ge–O symmetrically"}, {"frequency_cm-1": 429, "symmetry": "E", "area_percent_of_strongest": "<1", "kinetic_energy_and_motion": "S 65%, Ge 34%; stretches Ge–S"}, {"frequency_cm-1": 446, "symmetry": "A1", "area_percent_of_strongest": 7, "kinetic_energy_and_motion": "S 51%, Ge 41%; stretches Ge–S"}, {"frequency_cm-1": 447, "symmetry": "B2", "area_percent_of_strongest": "<1", "kinetic_energy_and_motion": "Ge 44%, S 44%; stretches Ge–S"}, {"frequency_cm-1": 686, "symmetry": "E", "area_percent_of_strongest": "<1", "kinetic_energy_and_motion": "O 92%; stretches Ge–O antisymmetrically"}], "optical_modes_by_where_symmetry_allows_them": {"Raman": "10A1 + 7B1", "Raman and infrared": "10B2 + 18E", "neither Raman nor infrared": "6A2"}, "mean_electronic_permittivity": 4.49}, "structure": {"cell": {"a": 9.443, "c": 6.205}, "sites": [["Sr", "4e", 0.1584, 0.6584, 0.4998], ["Zn", "2a", 0, 0, 0], ["Ge", "4e", 0.3735, 0.8735, 0.0768], ["O", "2c", 0, 0.5, 0.8047], ["S", "4e", 0.3658, 0.8658, 0.7306], ["S", "8f", 0.0625, 0.1759, 0.7568]], "relaxed_in": "r²SCAN", "starting_structure": "a measured one from the Crystallography Open Database"}, "ground_state": {"method": "r²SCAN", "program": "dft", "energy_above_hull_meV_per_atom": 0, "magnetic_order": "none"}, "notes_on_the_results": {"notes": ["In the vibration at 391 cm⁻¹, with the largest move of an atom taken as 0.1 Å, the first-order changes of length include +0.04 Å for Ge–O (1.84 Å long), +0.05 to +0.06 Å for Ge–S (2.15 to 2.22 Å long), −0.02 Å for Zn–S (2.32 Å long), −0.07 Å for Sr–O (2.84 Å long) and −0.04 to 0.00 Å for Sr–S (3.06 to 3.12 Å long, and changing most at 3.12).", "For the three strongest lines, the sites with at least 15% of the kinetic energy are: S2 (45%), S1 (31%) and O (22%) in the A1 line at 391 cm⁻¹; S2 (83%) in the A1 line at 301 cm⁻¹; S1 (37%), S2 (22%) and Zn (20%) in the E line at 157 cm⁻¹. An element's sites are numbered in the structure's order.", "With a least direct gap of only 2.93 eV in r²SCAN, the Raman strengths are rough, and in our test a gap of 1.2 eV gave ZnO the wrong strongest line. They grow fast as a gap narrows, so any error in the gap shows in them, and a laser of 2.33 eV that is near the real gap, or above it, gives other strengths, by resonance.", "Polar modes are given at their transverse frequencies, with only the Raman area that is scattered within about 15 cm⁻¹ of those. Their longitudinal and oblique waves scatter at other frequencies, up to 703 cm⁻¹, and are left out of the lines, the total and the shares.", "A separate calculation of its harmonic spectrum, by frozen waves, found no imaginary mode at its own wavevectors."]}, "run_times": {"this_property": ["r²SCAN DFPT Γ-point phonons, permittivity and Born charges with their ground state (24 atoms, 24 k-points, further k-points of its own for the field's response): 96 s on 16 vCPUs (AMD EPYC).", "r²SCAN DFPT Raman tensors and χ⁽²⁾ with their ground state (24 atoms, 36 k-points, further k-points of its own for the field's response): 3.9 min on 16 vCPUs (AMD EPYC).", "Together these used 88 vCPU-minutes."]}}